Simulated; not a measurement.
{"formula": "Sc2Pd2Sn", "space_group": "R-3m", "property": "optical response and colour of a metal", "method": {"name": "r²SCAN", "program": "dft", "known_error": "In our tests on 21 metals, its reflectance near 633 nm missed the measured one by 4 percentage points in the median, but by 19 to 28 in copper, TiN and AuAl₂, and in an earlier test by 38 in VN."}, "notes": ["The spectrum is that of independent particles, without local fields or spin–orbit coupling. The free electrons' damping isn't calculated, but taken as 0.1 eV. The transitions between bands are smeared by 0.1 eV, and their lifetimes, which would smooth peaks and dips, are left out.", "A reflectance is a flat surface's at normal incidence, and the colour is that of its mirror reflection in daylight. They and ε are means over polarisations. The film is free-standing and has that mean ε, and the sunlight is AM1.5G. The sphere is far smaller than the wavelength, and a value for a range is a mean over photon energy. The dip is the lowest clear local minimum from 390 to 750 nm, and its place is only rough.", "The lowest plasmon is taken as the first energy at which ε₁ rises through zero with an ε₂ under 2, or under 5 if that zero is sharp. The strongest peak of energy loss can lie far higher. Over 8 eV ε₁ often grazes zero, so the plasmon can be many eV wide, and another zero could have counted. Its energy hasn't been tested against measurement."], "caution": "The crystal's structure or ground state is in some doubt; see the notes after the results.", "values": {"unscreened_plasma_energy_of_free_electrons_eV": 1.61, "least_unscreened_plasma_energy_over_polarisations_eV": 1.01, "polarisation_of_plasmon_and_onset": "across c", "lowest_plasmon_eV": 13.13, "interband_onset_eV": null, "reflectance_percent": {"450 nm": 48, "550 nm": 47, "633 nm": 54, "650 nm": 53}, "permittivity_at_633_nm": {"ε1": 2.5, "ε2": 23}, "dip_in_reflectance": {"wavelength_nm": 470, "reflectance_percent": 47}, "interband_ε2": {"0.5 eV": 32, "0.75 eV": 41, "1 eV": 33, "1.25 eV": 23, "1.5 eV": 24, "2 eV": 21, "3 eV": 16, "5 eV": 8.4}, "colour_CIELAB": {"L*": 75, "a*": 4, "b*": 0, "C*": 4}, "sunlight_absorbed_by_an_opaque_piece_percent": 48, "daylight_through_a_10_nm_film_percent": 25, "width_of_hyperbolic_range_eV": 0.0, "absorption_of_a_small_sphere_in_water_um2_per_um3": {"400 to 700 nm": 14, "700 to 1350 nm": 4.4}, "mean_interband_ε2_from_800_to_2500_nm": 31}, "structure": {"cell": {"a": 4.62, "c": 14.863}, "sites": [["Sc", "6c", 0, 0, 0.2169], ["Pd", "6c", 0, 0, 0.4074], ["Sn", "3a", 0, 0, 0]], "relaxed_in": "r²SCAN", "starting_structure": "a calculated one from the Alexandria database"}, "ground_state": {"method": "r²SCAN", "program": "dft", "energy_above_hull_meV_per_atom": 46, "magnetic_order": "none"}, "notes_on_the_results": {"notes": ["The free electrons' plasma energy is 1.61 eV (1.8 across c and 1.0 along c). The plasmon is given for light polarised across c, where the crystal conducts best. That polarisation's ε₁ first rises through zero at 0.23 eV, but with an ε₂ of 71 that is too damped to count as a plasmon. The lowest zero that is sharp, or has little loss, is the plasmon at 13.13 eV.", "Up to 8 eV, the mean ε₂ of the transitions between bands has local peaks of 41 at 0.8 eV and 13 at 4.4 eV. For light polarised across c, the ε₂ of the transitions between bands is already over 1 at 0.3 eV, the lowest energy that is looked at, so no onset is given. A clear window, in which it stays under 1 just above the plasmon, is looked for only where the plasmon lies under 5 eV.", "At 633 nm, depending on the polarisation, it reflects 57% across c and 48% along c, a contrast of 9 points.", "The absorption of a small sphere of it in water has no strong, clear peak between 0.5 and 5 eV, but rises to 61 μm² per μm³ by 5 eV. The sphere's plasmon needs ε₁ near −3.5 and a small ε₂.", "From 2.73 eV to 3.05 eV, ε₁ is negative for one polarisation and positive for another, and that is the widest of several such stretches. But to count as hyperbolic it has to be larger in size than ε₂ in both, and no such range is 0.05 eV wide. Within that stretch it comes nearest at 2.87 eV, where ε is 4.1 + 17i across c and −3.8 + 16i along c.", "The remaining notes are on the crystal's structure and ground state.", "The crystal lies 46 meV per atom above another structure of this formula, one built by analogy with a form of Sc₂Ni₂Sn, in space group P4/mbm."]}, "run_times": {"this_property": ["r²SCAN single point with independent-particle optics (5 atoms, 675 k-points, 86 bands, k·p interpolation between the k-points): 60 s on 4 vCPUs (Intel Xeon)."]}}